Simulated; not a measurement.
{"formula": "ErPdSb", "space_group": "F-43m", "property": "the elastic constants, and the bulk, shear and Young's moduli", "method": {"name": "small strains, starting from the crystal as relaxed in MS2", "program": "VASP 6.6.1", "run_in": "MS2", "as_run": ["VASP strained the relaxed crystal, in MS2."], "in_general": "The cell is strained slightly along each independent direction, its atoms are relaxed, and the elastic constants are read from the stresses, in the ground state's own method and magnetic order. The moduli are Hill's means for a dense polycrystal at 0 K. They say how a perfect crystal gives at first, and nothing of when it yields or breaks. Our DFT code, VASP or ABINIT gives the forces and stresses, and our own scripts fit the constants to them. Outside our DFT code they also relax the atoms, and they correct VASP's stress for its cutoff.", "caveats": ["Our PAW files hold the 4f electrons of Er in the core, as those of a trivalent ion, so its 4f moments and levels are left out unless a method treats that shell by name."]}, "notes": ["VASP strained the relaxed crystal, in MS2."], "structure": {"cell": {"a": 6.469}, "sites": [["Er", "4a", 0, 0, 0], ["Pd", "4c", 0.25, 0.25, 0.25], ["Sb", "4b", 0.5, 0.5, 0.5]], "relaxed_in": "MS2", "starting_structure": "a calculated one from the Materials Project"}, "values": {"bulk_modulus_in_GPa": 104, "shear_modulus_in_GPa": 52, "Young's_modulus_in_GPa": 134}, "notes_on_the_results": {"notes": ["Elastic constants in GPa (atoms relaxed under strains of about 1%): C₁₁ = 166, C₁₂ = 72.2, C₄₄ = 55.7.", "A polycrystal, by Hill's mean: bulk modulus 104 GPa, shear modulus 52.1 GPa, Young's modulus 134 GPa, Poisson's ratio 0.28."]}, "run_times": {"this_calculation": ["The learned potential PET-OMat, finite-difference Hessian to precondition DFT's relaxation, 2 runs (3 atoms): 11 s each on 4 vCPUs (AMD EPYC).", "VASP, MS2 relaxation in a fixed cell for the elastic constants, 2 runs (3 atoms, 16×16×16 k-mesh, 3 steps): 11 to 13 min each on 16 vCPUs (AMD EPYC).", "Together these used 6.4 vCPU-hours."]}}